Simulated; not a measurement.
{"formula": "Ag2BeSiSe4", "space_group": "I-4", "property": "point defect", "of": {"defect": "Ni on Be's site"}, "method": {"name": "DD-RSH-CAM supercell at one k-point, with the atoms held where r²SCAN left them after a search in PBEsol, and corrected for its size", "program": "VASP 6.6.1, with our DFT code for the band gap and the permittivities, and pydefect 0.10.1 for the correction", "known_error": "Only four levels of V to Ni in semiconductors were checked, which were 0.5 eV from measured ones on average and up to 1.2."}, "notes": ["Charges from +4 to −2 were calculated, in a supercell of 48 atoms whose images lie 10.7 Å apart. There, at one mean-value k-point, away from Γ, VASP relaxed 30 defect structures with PBEsol, and then, with r²SCAN, the best at each charge that the defect held. A relaxation stops, often at its first step in the second functional, once it is predicted to gain under 4 meV more in the first or 8 meV in the second, and that gain is counted. One that runs out of steps may have up to 50 meV left. The size correction (after Kumagai and Oba) uses a static permittivity of 8.9 to 9.6 by axis.", "VASP then ran DD-RSH-CAM on six of the defect's structures and on the perfect cell, with the atoms held. Those are the states that were stable in r²SCAN or might become so, with any other spin that lay lowest in PBEsol but that neither of the two could hold, and the hybrid hasn't tested any other charge. The valence-band top is the perfect cell's highest level, moved by r²SCAN's step from its k-point to the true top, and the gap of 2.9 eV is DD-RSH-CAM's by our DFT code. DD-RSH-CAM's share of exact exchange falls from 100% at short range to 14% at long range, which is the inverse of the crystal's electronic permittivity, and is half way between at 0.4 Å.", "Where Ni has a partly filled d or f shell, its levels are less sure, since its structures and spins come from semilocal functionals, and a hybrid too can misplace such a shell.", "An electron that might trap itself beside it wasn't sought. Only the nearest neighbours are listed, so longer bonds may be left out.", "The remaining notes are on the crystal's structure and ground state.", "r²SCAN puts Cu's and Ag's filled d levels too high, so such a compound's gap is typically 0.6 to 1.1 eV too narrow, and can close."], "caution": "Some of these results are doubtful; see the notes after them.", "values": {"host_band_gap_eV": 2.9, "stable_charges": [0, -1], "transition_levels": [{"charges": "0/-1", "above_valence_band_eV": 2.84, "below_conduction_band_eV": 0.06}]}, "structure": {"cell": {"a": 5.907, "c": 10.243}, "sites": [["Ag", "2a", 0, 0, 0], ["Ag", "2c", 0, 0.5, 0.25], ["Be", "2b", 0, 0, 0.5], ["Si", "2d", 0, 0.5, 0.75], ["Se", "8g", 0.1946, 0.2484, 0.6219]], "relaxed_in": "r²SCAN", "starting_structure": "a calculated one from the Alexandria database"}, "ground_state": {"method": "r²SCAN", "program": "our DFT code", "energy_above_hull_meV_per_atom": 17, "magnetic_order": "none"}, "notes_on_the_results": {"notes": ["As the Fermi level rises through the gap, the defect's charge goes from 0 to −1. (0/−1) lies 2.84 eV above the valence-band top and 0.06 eV below the conduction-band bottom. No positive state was found to be stable in the gap (though the crossing (+1/0) lies only 0.10 eV inside the valence band).", "Counting from the valence-band top, the study from r²SCAN's energies, in HSE06's gap of 2.4 eV, has (+1/0) at 0.40 eV; (0/−1) at 1.68 eV. That puts (+1/0) 2.04 eV and (0/−1) 0.76 eV below HSE06's conduction-band bottom.", "At a charge of 0, with two unpaired electrons and 95% of the atoms' spin on one Ni, it has 4 Se at 2.35 to 2.39 Å, where Be had 4 Se at 2.24 Å. At a charge of −1, with one unpaired electron and 98% of the atoms' spin on one Ni, it has 4 Se at 2.33 to 2.37 Å, where Be had 4 Se at 2.24 Å.", "In DD-RSH-CAM some of the charge is in a band at a charge of +4, so that state is left out.", "At a charge of +1, DD-RSH-CAM leaves a force of 1.4 eV/Å, net of any in the perfect cell, on an atom of a localised state that misses being stable by 0.10 eV, so that state might gain up to some tenths of an eV by relaxing.", "The level (0/−1) lies so near the conduction-band bottom that the charge −1 may not be stable."]}, "run_times": {"this_property": ["Our DFT code, r²SCAN DFPT permittivity and Born charges with their ground state (8 atoms, 5×5×5 k-mesh, further k-points of its own for the field's response): 2.0 min on 4 vCPUs (Intel Xeon 6975P-C).", "Our DFT code, RPA@r²SCAN dielectric matrix at one q-point with its ground state (8 atoms, 4 k-points, 745 empty bands, 150 eV screening cutoff): 13 s on 16 vCPUs (AMD EPYC).", "Our DFT code, DD-RSH-CAM single point (8 atoms, 4×4×4 k-mesh): 43 s on 16 vCPUs (AMD EPYC).", "Our DFT code, DD-RSH-CAM's screened stand-in single point with band energies (8 atoms, 4×4×4 k-mesh, bands at 2 k-points): 49 s on 16 vCPUs (AMD EPYC).", "Our DFT code, r²SCAN single point (8 atoms, 4×4×4 k-mesh): 11 s on 4 vCPUs (AMD EPYC).", "Our DFT code, HSE06 single point with band energies (8 atoms, 4×4×4 k-mesh, bands at 2 k-points): 35 s on 16 vCPUs (AMD EPYC).", "Our DFT code, r²SCAN single point with band energies (8 atoms, 5×5×5 k-mesh, bands at 4 k-points): 9 s on 4 vCPUs (AMD EPYC).", "Our DFT code, r²SCAN DFPT Γ-point phonons, permittivity and Born charges with their ground state (8 atoms, 5×5×5 k-mesh, further k-points of its own for the field's response): 58 s on 16 vCPUs (AMD EPYC).", "pydefect, finite-size charge corrections, 38 runs: 1 to 3 s each on 4 vCPUs (AMD EPYC), summing to 82 s.", "Its runs, timed or not, include those on the perfect crystal, and the semilocal search for the defect's structures."]}}